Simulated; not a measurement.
{"material": "amorphous SiO₂/largely crystalline HfO₂ with an oxide layer of Zr, at 10.9×10¹⁴ cations/cm²", "family": "thinner and thicker dipole layers between amorphous silica and largely crystalline hafnia", "design": {"dopant": "Zr", "codopant": null, "share": 50, "cations": 12}, "added_cations_1e14_per_cm2": {"Zr": 10.88}, "method": "Learned potentials made this structure. NEP89 quenched the two films, and PET-MAD relaxed them, and then, with every mass set to 25 u, melted the middle of the stack at 5000 K, held it at 3200 K for 4.5 ps, cooled it to 1400 K in 9 ps and then to 100 K, and relaxed it. r²SCAN at 500 eV (PAW, Γ point, dipole correction) then relaxed it for up to 12 steps, towards 0.12 eV/Å. Atoms tagged 0 stayed where the potentials put them, and those tagged 2 moved as one body. The undoped stacks' and crystalline oxides' values were calculated beforehand in the DFT code, with the same PAW files. A threshold shift is the vacuum step of a blank, which is the same stack with a layer of HfO₂, less this stack's. The blank's layer has as many cations as this one. What HSE06 adds to the blank is taken from a blank with eight. No cell was tested for whether bonds still join the silica to the hafnia.", "check_against_measurements": "At this dose the method failed its check. With La, Al and Y, mean shifts from the blank were 0.37 V off, where predicting no shift gives 0.29, though the three came out in the measured order. From the stack with no layer, which wasn't the check's zero, they were 0.20 V off. The measured values were interpolated or scaled from other doses, and the other elements and quantities are unchecked at this one. No measured shift was compared for Zr.", "limits": "There is no silicon channel, gate metal or fixed charge, and the layer was put at the interface by hand. The potentials have no explicit long-range electrostatics. PET-MAD's energies favour large dipoles more than r²SCAN's do, so it probably exaggerates differences between layers. The slab's free faces can set its gap. The melt's height is fixed by an assumed volume for each oxide, which the added thickness mostly repeats.", "note": "This is one small glass. Its step scatters from glass to glass by 0.6 to 1.2 V, depending on the layer, so only the mean of many is a prediction. A state's shares are as the DFT code divides it among the atoms, and another division would give other shares.", "zero_of_the_shifts": "The blank only adds HfO₂ to HfO₂, which should shift nothing, yet its vacuum step lies 0.41 ± 0.05 V from that of the stack with no layer, for an unknown cause. So the zero of these shifts is unsure by about that much, and those from the blank were mostly more negative than the measured ones. This layer's mean shift is negative from the blank and positive from the stack with no layer, so the calculation doesn't show which way it moves a threshold.", "threshold_shift_of_all_cells_V": {"mean": -0.118, "standard_error": 0.066, "cells": 128, "mean_from_the_stack_with_no_layer": 0.292}, "r2SCAN": {"vacuum_step_hafnia_less_silica_eV": -0.09, "slab_gap_eV": 3.801, "highest_filled_state_shares": {"Si": 0.0, "O": 0.96, "Hf": 0.03, "Zr": 0.01}, "lowest_empty_state_shares": {"Si": 0.01, "O": 0.32, "Hf": 0.02, "Zr": 0.65}, "threshold_shift_V": -0.649, "largest_force_left_eV_per_angstrom": 0.165, "dopants": {"Zr": {"effective_coordination_number": 5.51, "oxygen_bond_angstrom": 2.099, "share_of_its_oxygens_on_Si": 0.4, "share_of_its_oxygens_on_Hf": 0.45}}, "Si_O_Si_bridges": 39, "oxygens_on_one_Si": 18, "O_O_bonds": 0}, "structure_from_the_learned_potentials": {"cell_angstrom": [10.5, 10.5, 31.0], "elements": "Si O O Si Si Si Si O O Si Si O Si O O O O O O Si O O Si O O O O Si O Si O Si O O O O O O Si O O O Si O Si O Si Si O Si O Si Si O O Si O O O O O O O Si O Si O O O O O O O O O O Hf O O O O O O Hf Hf O Hf Hf Hf Hf O Hf O O Hf Hf Hf O O O O O O Hf Hf O O O O O O O Hf O O Hf O O O O O Hf O Hf O O O O O O O Hf O Hf O Hf Hf O O O Hf O Hf Hf O Zr O Zr Zr Zr O O O O O O Zr O O Zr O Zr O O O O O O O O Zr Zr O O O Zr Zr O O Zr", "tags": "111001111100101010001101100110101000101010111000011100101001101101110101111211211211111112111211211121221121112122111221211122121221121121112211111111111111111111111111111111111111", "positions_angstrom": [[5.607, 1.381, 13.554], [4.389, 5.312, 10.16], [2.005, 10.034, 10.146], [3.596, 3.694, 6.392], [5.059, 10.08, 8.212], [10.327, 4.266, 12.92], [3.356, 6.336, 10.947], [9.306, 7.081, 13.105], [8.654, 1.552, 18.749], [0.545, 10.288, 10.759], [6.963, 6.134, 7.979], [6.933, 4.547, 8.27], [9.265, 8.54, 12.418], [4.485, 0.013, 5.001], [6.462, 5.006, 14.238], [4.47, 0.942, 7.516], [0.62, 1.141, 11.647], [0.477, 1.61, 7.659], [4.698, 9.013, 7.064], [1.615, 8.083, 6.851], [2.471, 2.678, 12.863], [10.263, 5.785, 9.137], [4.222, 6.594, 6.345], [0.092, 4.198, 11.338], [8.096, 3.56, 10.558], [10.227, 4.294, 7.001], [6.672, 10.283, 8.378], [3.353, 9.282, 10.589], [3.539, 9.433, 12.181], [5.058, 1.201, 5.998], [0.396, 3.789, 18.058], [3.952, 9.093, 5.6], [10.044, 0.006, 9.507], [4.401, 7.62, 5.064], [2.312, 8.982, 5.642], [0.42, 6.954, 6.778], [3.496, 6.656, 12.594], [8.428, 6.353, 7.277], [4.373, 3.798, 9.505], [5.656, 6.439, 7.087], [6.752, 7.914, 14.429], [4.059, 3.789, 7.939], [1.154, 1.738, 13.043], [3.368, 2.893, 10.416], [7.283, 3.284, 9.213], [4.502, 2.638, 5.548], [7.608, 0.792, 7.479], [0.862, 3.185, 7.476], [8.03, 2.126, 8.351], [7.002, 7.343, 10.886], [0.147, 9.022, 11.695], [0.768, 4.832, 10.002], [9.959, 5.845, 7.517], [2.048, 3.235, 6.376], [7.045, 5.961, 11.707], [10.395, 0.1, 7.913], [6.904, 7.067, 9.296], [1.39, 3.783, 8.903], [3.802, 5.15, 5.743], [4.511, 9.926, 9.685], [1.363, 0.589, 14.134], [8.996, 0.065, 7.05], [8.774, 4.588, 13.238], [3.795, 2.651, 11.944], [0.916, 9.347, 7.652], [7.979, 5.826, 18.425], [5.773, 3.001, 9.819], [8.197, 8.398, 11.203], [6.688, 1.162, 6.163], [1.911, 5.682, 10.728], [2.917, 7.122, 7.26], [5.694, 8.08, 11.486], [4.089, 2.676, 21.591], [1.34, 3.715, 21.342], [4.648, 0.099, 19.522], [6.784, 0.225, 25.999], [5.069, 2.091, 17.113], [4.618, 1.309, 12.259], [8.714, 6.001, 24.358], [9.503, 1.981, 21.037], [0.8, 6.478, 21.106], [9.978, 3.961, 23.617], [2.119, 3.707, 16.124], [2.72, 7.16, 20.54], [7.863, 3.051, 20.145], [1.397, 1.17, 19.216], [10.052, 0.494, 19.688], [4.66, 3.776, 19.885], [0.233, 2.358, 22.583], [5.312, 5.801, 24.868], [9.196, 7.488, 22.184], [5.641, 2.219, 22.98], [3.293, 3.236, 18.482], [3.625, 9.392, 24.826], [5.768, 6.327, 21.218], [10.402, 5.903, 22.975], [7.651, 7.579, 23.652], [3.907, 5.347, 21.269], [8.978, 9.596, 13.615], [4.059, 10.444, 22.043], [6.697, 4.802, 25.842], [9.01, 3.725, 15.835], [0.417, 7.502, 24.122], [5.544, 9.844, 24.808], [0.441, 4.828, 19.878], [7.129, 6.649, 17.307], [7.458, 2.668, 23.909], [6.265, 6.08, 23.119], [3.371, 0.908, 16.964], [6.759, 8.276, 21.872], [2.036, 2.464, 23.743], [7.273, 6.562, 19.785], [2.789, 0.536, 23.571], [6.11, 7.872, 24.978], [9.498, 6.508, 18.701], [8.671, 8.16, 20.229], [2.125, 5.814, 19.031], [6.43, 0.257, 23.191], [4.67, 4.088, 23.845], [4.765, 7.801, 20.171], [3.558, 6.532, 25.37], [2.954, 4.066, 22.771], [8.0, 4.238, 18.408], [10.429, 10.158, 15.119], [8.593, 9.258, 24.27], [9.937, 0.793, 23.714], [8.682, 0.769, 15.21], [8.949, 2.388, 25.948], [3.312, 7.681, 22.388], [1.885, 5.627, 23.336], [4.505, 1.278, 24.395], [5.952, 10.139, 21.01], [9.875, 9.076, 18.859], [8.227, 0.917, 24.829], [5.822, 10.304, 13.964], [10.212, 9.311, 23.106], [8.351, 4.044, 25.043], [9.441, 9.805, 21.244], [1.476, 0.752, 21.848], [6.651, 1.568, 21.168], [2.508, 7.66, 24.126], [1.503, 9.591, 23.874], [2.851, 0.21, 20.366], [1.758, 2.202, 17.449], [7.078, 9.19, 19.471], [5.733, 7.812, 18.303], [3.294, 7.728, 10.157], [2.027, 6.912, 14.347], [3.339, 5.376, 17.365], [0.247, 4.624, 16.027], [5.622, 9.216, 16.789], [9.449, 6.292, 15.948], [6.731, 1.164, 16.576], [1.446, 6.357, 16.47], [4.768, 3.859, 12.501], [0.78, 5.223, 13.901], [8.064, 6.326, 14.44], [6.38, 4.299, 20.969], [3.601, 5.838, 15.264], [10.431, 7.817, 17.097], [4.872, 2.166, 14.813], [7.06, 4.007, 12.208], [2.118, 8.971, 20.009], [3.771, 7.58, 17.59], [3.436, 8.492, 14.793], [4.901, 4.015, 16.572], [0.648, 8.226, 14.724], [5.953, 2.658, 18.846], [8.979, 8.947, 16.295], [0.054, 2.798, 13.591], [3.392, 9.294, 16.591], [8.641, 2.054, 16.733], [1.364, 9.31, 16.829], [6.919, 2.191, 13.14], [0.12, 1.275, 16.68], [7.268, 9.755, 15.427], [4.902, 8.456, 13.214], [4.894, 5.538, 18.796], [9.199, 4.559, 20.8], [4.693, 4.3, 14.579]]}, "structure_after_r2SCAN": {"cell_angstrom": [10.5, 10.5, 31.0], "elements": "Si O O Si Si Si Si O O Si Si O Si O O O O O O Si O O Si O O O O Si O Si O Si O O O O O O Si O O O Si O Si O Si Si O Si O Si Si O O Si O O O O O O O Si O Si O O O O O O O O O O Hf O O O O O O Hf Hf O Hf Hf Hf Hf O Hf O O Hf Hf Hf O O O O O O Hf Hf O O O O O O O Hf O O Hf O O O O O Hf O Hf O O O O O O O Hf O Hf O Hf Hf O O O Hf O Hf Hf O Zr O Zr Zr Zr O O O O O O Zr O O Zr O Zr O O O O O O O O Zr Zr O O O Zr Zr O O Zr", "tags": "111001111100101010001101100110101000101010111000011100101001101101110101111211211211111112111211211121221121112122111221211122121221121121112211111111111111111111111111111111111111", "positions_angstrom": [[5.673, 1.036, 13.49], [4.266, 5.2, 10.218], [2.071, 10.027, 10.083], [3.596, 3.694, 6.392], [5.059, 10.08, 8.212], [10.331, 4.012, 12.767], [3.248, 6.25, 10.975], [9.401, 6.893, 12.961], [8.4, 0.579, 18.725], [0.579, 10.1, 10.673], [6.963, 6.134, 7.979], [6.933, 4.547, 8.27], [9.382, 8.276, 12.134], [4.485, 0.013, 5.001], [6.545, 4.672, 14.213], [4.47, 0.942, 7.516], [0.553, 0.797, 11.752], [0.477, 1.61, 7.659], [4.698, 9.013, 7.064], [1.615, 8.083, 6.851], [2.504, 2.243, 12.86], [10.216, 5.756, 9.142], [4.222, 6.594, 6.345], [0.091, 3.922, 11.203], [8.106, 3.526, 10.536], [10.227, 4.294, 7.001], [6.672, 10.283, 8.378], [3.362, 9.193, 10.579], [3.475, 9.298, 12.185], [5.058, 1.201, 5.998], [0.112, 2.794, 18.063], [3.952, 9.093, 5.6], [10.052, -0.008, 9.493], [4.401, 7.62, 5.064], [2.312, 8.982, 5.642], [0.42, 6.954, 6.778], [3.389, 6.505, 12.615], [8.428, 6.353, 7.277], [4.321, 3.714, 9.525], [5.656, 6.439, 7.087], [6.588, 7.567, 14.349], [4.059, 3.789, 7.939], [1.139, 1.402, 13.116], [3.378, 2.718, 10.413], [7.278, 3.284, 9.197], [4.502, 2.638, 5.548], [7.608, 0.792, 7.479], [0.862, 3.185, 7.476], [8.03, 2.126, 8.351], [6.926, 7.154, 10.94], [0.229, 8.635, 11.283], [0.715, 4.782, 9.983], [9.959, 5.845, 7.517], [2.048, 3.235, 6.376], [7.051, 5.8, 11.824], [10.395, 0.1, 7.913], [6.806, 6.936, 9.348], [1.39, 3.783, 8.903], [3.802, 5.15, 5.743], [4.549, 9.813, 9.683], [1.187, 0.323, 14.287], [8.996, 0.065, 7.05], [8.8, 4.311, 13.157], [3.812, 2.368, 11.93], [0.916, 9.347, 7.652], [7.759, 4.818, 18.394], [5.777, 3.004, 9.842], [8.151, 8.195, 11.106], [6.688, 1.162, 6.163], [1.777, 5.648, 10.789], [2.917, 7.122, 7.26], [5.605, 7.856, 11.527], [3.732, 1.637, 21.531], [0.992, 2.704, 21.3], [4.26, -1.116, 19.371], [6.45, -0.834, 25.954], [4.81, 1.514, 17.022], [4.722, 1.062, 12.152], [8.379, 4.942, 24.313], [9.135, 0.905, 21.045], [0.475, 5.491, 21.069], [9.644, 2.902, 23.572], [1.868, 3.007, 16.119], [2.417, 6.156, 20.56], [7.503, 1.99, 20.121], [1.163, 0.244, 19.134], [9.816, -0.461, 19.656], [4.314, 2.825, 19.903], [-0.095, 1.314, 22.553], [4.977, 4.742, 24.823], [8.841, 6.432, 22.124], [5.309, 1.157, 22.916], [3.097, 2.392, 18.348], [3.29, 8.334, 24.781], [5.472, 5.31, 21.189], [10.064, 4.852, 22.943], [7.316, 6.52, 23.607], [3.584, 4.337, 21.287], [9.266, 9.474, 13.193], [3.735, 9.441, 21.97], [6.362, 3.744, 25.797], [8.96, 2.988, 15.805], [0.082, 6.443, 24.077], [5.21, 8.785, 24.763], [0.122, 3.854, 19.817], [6.927, 5.694, 17.308], [7.123, 1.609, 23.864], [5.959, 4.988, 23.082], [3.231, 0.216, 16.832], [6.338, 7.232, 21.92], [1.701, 1.405, 23.698], [7.051, 5.532, 19.781], [2.454, -0.523, 23.526], [5.775, 6.813, 24.933], [9.273, 5.503, 18.641], [8.524, 7.115, 20.128], [1.864, 4.856, 18.998], [6.095, -0.802, 23.146], [4.335, 3.029, 23.8], [4.492, 6.843, 20.188], [3.223, 5.474, 25.325], [2.62, 3.012, 22.746], [7.715, 3.213, 18.308], [10.157, 9.681, 14.937], [8.258, 8.2, 24.225], [9.602, -0.266, 23.668], [8.378, 0.159, 15.215], [8.614, 1.329, 25.903], [3.051, 6.636, 22.389], [1.55, 4.568, 23.291], [4.17, 0.22, 24.35], [5.597, 9.011, 20.982], [9.585, 8.16, 18.711], [7.892, -0.142, 24.784], [5.795, 9.974, 13.97], [9.881, 8.258, 23.072], [8.016, 2.985, 24.998], [9.282, 8.721, 21.153], [1.145, -0.26, 21.785], [6.282, 0.48, 21.097], [2.173, 6.601, 24.081], [1.168, 8.532, 23.829], [2.526, -0.805, 20.307], [1.479, 1.413, 17.395], [6.88, 8.152, 19.524], [5.56, 6.805, 18.357], [3.23, 7.635, 10.166], [2.031, 6.494, 14.435], [3.081, 4.619, 17.354], [0.119, 3.964, 15.658], [5.563, 8.4, 16.948], [9.333, 5.66, 15.723], [6.497, 0.556, 16.639], [1.268, 5.637, 16.4], [4.746, 3.594, 12.528], [0.79, 4.942, 13.725], [8.056, 6.118, 14.23], [6.062, 3.237, 20.989], [3.432, 5.204, 15.169], [10.314, 7.16, 16.963], [4.894, 1.792, 14.737], [7.013, 3.748, 12.185], [1.737, 7.959, 20.143], [3.711, 6.634, 17.51], [3.413, 8.029, 14.913], [4.748, 3.483, 16.598], [0.604, 7.823, 14.964], [5.634, 1.741, 18.847], [8.787, 8.268, 16.038], [0.099, 2.597, 13.575], [3.382, 8.623, 16.86], [8.475, 1.413, 16.82], [1.507, 8.297, 17.301], [6.954, 1.916, 13.074], [-0.136, 0.401, 16.698], [6.975, 9.195, 15.643], [4.758, 8.221, 13.248], [4.654, 4.627, 18.931], [8.88, 3.498, 20.694], [4.815, 3.905, 14.625]]}, "run_times": ["melt and quench of 2 cells with the learned potential PET-MAD, 64 runs (180 atoms): 3,702 to 5,894 s each on 4 vCPUs (AMD EPYC, Intel Xeon).", "r²SCAN relaxation, 128 runs (180 atoms): 91 to 1,520 s each on 16 vCPUs (AMD EPYC, Intel Xeon).", "HSE06 single point, 4 runs (180 atoms): 464 to 622 s each on 16 vCPUs (AMD EPYC)."]}